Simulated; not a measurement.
{"formula": "TlUF5", "space_group": "P2_1/c", "property": "orbital make-up of the electronic states", "method": {"name": "r²SCAN+U (U = 1 eV on uranium), with Löwdin's projections of the states", "program": "dft", "known_error": "We haven't tested it with a U on an f shell, and without a U another choice of orbitals often changes a share by 10 to 60% of itself, and typically moves a centre by 0.1 eV, or by 0.3 for an early metal's d and 0.7 for a metal's p."}, "notes": ["The DFT code projects the states on free atoms' orbitals, made orthogonal by Löwdin's method, and our own script averages over energy, so counts and shares are approximate.", "A shell's centre is the mean energy of the middle 80% of its filled states, over all its element's atoms, and its marks are the means around their 10% and 90% points. Its count includes its share of the bonds, so a formally empty shell has one too.", "What a shell has below the lowest energy that is counted, as in the 2s bands of N, O and F, is left out, so its count can be short.", "Energies are from the valence-band top, and states are counted down to −12 eV, or −17 for Tl 6s. A shell may have gaps between its marks, so its centre is a mean and needn't be a level. Weight in a distant band can pull a mark far out, and the centre too.", "The U lowers the filled states of the shell that it acts on and raises the empty ones, so these figures depend on its size.", "In reality the 5f states of U are much changed by spin–orbit coupling and by correlation, which are left out, so their figures are only a rough guide.", "The shares of the highest filled and the lowest empty state are means over any states that are degenerate with them. Those within 0.3 eV can differ, since a flatter band nearby can outweigh that state.", "The rest of the states lies in shells that aren't named, such as most elements' outer s, or in no orbital, as between the atoms. Most metals' empty p shells aren't projected on, so their neighbours' counts and shares take in part of that weight.", "The d shell of U is wide enough to take in part of the neighbours' states, so its weight in the filled states can be too high.", "These states are calculated without spin–orbit coupling, which would split Tl 6p.", "The remaining notes are on the crystal's structure and ground state.", "A real form can lie above another if it is made at high pressure or temperature. DFT can also misrank two forms, as r²SCAN puts rutile above anatase, and hcp Co above bcc.", "The ground state's moments on uranium are the spins alone, without the orbital moments that spin–orbit coupling brings. The real moments on uranium, and their order, may be quite different, or they may vanish.", "In our tests on UO₂, CeO₂ and CeF₃, the gap in r²SCAN+U was about 1 to 3 eV too narrow (against the measured gaps in Chen and Kaltsoyannis, J. Phys. Chem. C 126, 11426, 2022; Lukens et al., Chemical Science, 2023; and Itoh et al., Journal of Luminescence, 2009).", "With spin–orbit coupling a gap in r²SCAN+U is usually too narrow, so it needn't be nearer the real one than the gap without.", "r²SCAN+U can choose the wrong magnetic order, or give one to a crystal that really has none."], "caution": "The crystal's structure or ground state is in some doubt; see the notes after the results.", "values": {"filled_shells": {"Tl 6s": {"electrons_per_atom": 1.9, "centre_eV": -3.42, "lower_mark_eV": -6.2, "upper_mark_eV": -2.2}, "Tl 6p": {"electrons_per_atom": 0.4, "centre_eV": -4.93, "lower_mark_eV": -6.1, "upper_mark_eV": -3.3}, "U 6d": {"electrons_per_atom": 1.1, "centre_eV": -5.79, "lower_mark_eV": -6.5, "upper_mark_eV": -4.4}, "U 5f": {"electrons_per_atom": 2.6, "centre_eV": -1.1, "lower_mark_eV": -5.1, "upper_mark_eV": -0.1}, "F 2p": {"electrons_per_atom": 5.5, "centre_eV": -4.65, "lower_mark_eV": -6.1, "upper_mark_eV": -3.6}}, "shares_within_0.3_eV_of_the_valence_band_top_percent": {"U 5f": 92, "F 2p": 6, "the rest": 1}, "shares_within_0.3_eV_of_the_conduction_band_bottom_percent": {"U 5f": 92, "F 2p": 5, "U 6d": 1, "Tl 6p": 1, "the rest": 1}, "shares_of_the_highest_filled_state_percent": {"U 5f": 90, "F 2p": 8, "U 6d": 1, "the rest": 1}, "shares_of_the_lowest_empty_state_percent": {"U 5f": 92, "F 2p": 4, "Tl 6p": 1, "U 6d": 1, "the rest": 1}, "other_spins_edge_below_the_valence_band_top_eV": 2.16, "other_spins_edge_above_the_conduction_band_bottom_eV": 0.93, "top_and_bottom_have_opposite_spins": false}, "structure": {"cell": {"a": 8.162, "b": 13.892, "c": 8.251, "beta": 100.69}, "sites": [["Tl", "4e", 0.2155, 0.0151, 0.3114], ["Tl", "4e", 0.2816, 0.0139, 0.7868], ["U", "4e", 0.063, 0.7491, 0.5569], ["U", "4e", 0.495, 0.7494, 0.4217], ["F", "4e", 0.0442, 0.5959, 1.0233], ["F", "4e", 0.0285, 0.1077, 0.897], ["F", "4e", 0.0264, 0.1941, 0.2112], ["F", "4e", 0.2169, 0.6908, 0.8281], ["F", "4e", 0.2201, 0.2247, 0.5111], ["F", "4e", 0.2821, 0.6498, 0.4962], ["F", "4e", 0.3436, 0.6875, 0.1543], ["F", "4e", 0.4056, 0.2033, 0.8084], ["F", "4e", 0.4174, 0.103, 0.1045], ["F", "4e", 0.4842, 0.0951, 0.5576]], "relaxed_in": "r²SCAN+U (U = 1 eV on uranium)", "starting_structure": "a measured one from the Crystallography Open Database"}, "ground_state": {"method": "r²SCAN+U", "program": "dft", "energy_above_hull_meV_per_atom": 7, "magnetic_order": "ferromagnetic", "kind_of_order_is_decided_in_this_method": false}, "notes_on_the_results": {"notes": ["The remaining notes are on the crystal's structure and ground state.", "The crystal lies 7 meV per atom above another structure of this formula, in space group P2_1/c too but with its atoms arranged differently.", "The magnetic order is undecided, since the lowest states are too close to rank with confidence.", "The electrons with a U may settle in several states, and this is the lowest that a search found in this cell.", "The ground state's band edges weren't searched for again with spin–orbit coupling, so its gap with that may be too wide."]}, "run_times": {"this_property": ["r²SCAN+U single point with density of states (56 atoms, 3×3×3 k-mesh, 196-point k-mesh for the density of states, spin-polarised): 9.9 min on 16 vCPUs (AMD EPYC)."]}}